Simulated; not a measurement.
{"formula": "KNaCuSi4O10", "space_group": "P-1", "property": "magnetic ground state among collinear orders", "method": {"name": "r²SCAN", "program": "dft", "known_error": "On insulators without a U in our tests, it told rightly whether a magnet has a net moment or is an antiferromagnet in 124 of 135, missed measured ordered moments by 0.4 μB on average, and gave an order to 9 of 22 that really have none. Its competing phases and elements may have used one too. Put on one zero, their energies agreed within 0.13 meV per atom in nine of ten, but about one magnetic run in fifty ended in another state."}, "notes": ["The moments are spins alone, and a site's is that within a sphere whose radius is about 0.4 of its atom's shortest bond.", "A label such as O1 counts that element's sites, in the structure's order."], "caution": "Some of these results are doubtful; see the notes after them.", "structure": {"cell": {"a": 6.975, "b": 7.976, "c": 9.788, "alpha": 105.4, "beta": 99.36, "gamma": 114.07}, "sites": [["K", "2i", 0.1744, 0.2942, 0.4976], ["Na", "2i", 0.1653, 0.6255, 0.9084], ["Cu", "2i", 0.3307, 0.3665, 0.0866], ["Si", "2i", 0.0636, 0.8533, 0.223], ["Si", "2i", 0.3083, 0.6721, 0.357], ["Si", "2i", 0.3449, 0.1127, 0.7778], ["Si", "2i", 0.461, 0.7834, 0.7099], ["O", "2i", 0.055, 0.3044, 0.942], ["O", "2i", 0.0921, 0.066, 0.7057], ["O", "2i", 0.13, 0.7552, 0.3383], ["O", "2i", 0.2096, 0.453, 0.2428], ["O", "2i", 0.2819, 0.0526, 0.2433], ["O", "2i", 0.3253, 0.898, 0.7708], ["O", "2i", 0.3624, 0.6814, 0.528], ["O", "2i", 0.4216, 0.6079, 0.768], ["O", "2i", 0.462, 0.1688, 0.6533], ["O", "2i", 0.4646, 0.2828, 0.9374]], "relaxed_in": "r²SCAN", "starting_structure": "a measured one from the Crystallography Open Database"}, "values": {"magnetic_order": "ferromagnetic", "kind_of_order_is_decided_in_this_method": false, "net_moment_μB_per_formula_unit": 1.0, "magnetisation_T": 0.051, "site_moments_μB": {"Cu": 0.72, "O1": 0.05, "O4": 0.06, "O8": 0.06, "O10": 0.05}, "list_of_orders": [{"order": "spins opposed in all of the Cu–Cu pairs at 3.48 Å, none at 5.34 Å, none at 6.01 Å and none at 7.49 Å", "energy_meV_per_magnetic_atom": -0.3}, {"order": "spins opposed in none of the Cu–Cu pairs at 3.48 Å, none at 5.34 Å, all at 6.01 Å and all at 7.49 Å", "energy_meV_per_magnetic_atom": -0.3}, {"order": "spins opposed in all of the Cu–Cu pairs at 3.48 Å, none at 5.34 Å, none at 6.01 Å and all at 7.49 Å", "energy_meV_per_magnetic_atom": -0.3}, {"order": "spins opposed in none of the Cu–Cu pairs at 3.48 Å, none at 5.34 Å, all at 6.01 Å and none at 7.49 Å", "energy_meV_per_magnetic_atom": -0.3}, {"order": "parallel spins", "energy_meV_per_magnetic_atom": 0}]}, "ground_state": {"method": "r²SCAN", "program": "dft", "energy_above_hull_meV_per_atom": 1}, "notes_on_the_results": {"notes": ["By their coarse meshes of k-points, the list's energies can be several meV off.", "The lowest orders that were compared lie within 1 meV per magnetic atom of each other, so in this method the crystal would order only below about 10 K, if at all, unless other pairs of spins couple more strongly.", "The magnetic order is undecided, since the lowest states are too close to rank with confidence. One of them has opposed spins and no net moment, and the values are for another.", "No state is clearly lower than this one, of those found from 17 collinear starts. The list's distances and energies, per Cu, are from rougher runs with fewer k-points, on the structure relaxed from parallel spins. With the full k-points, and relaxed only where that promised a gain, the best other state lies 0.3 meV per Cu lower. That is so slight that parallel spins are shown by convention. The gap depends on the order: in r²SCAN and on the same k-points, another state, with opposed spins and no net moment, has a gap that is 0.09 eV wider. The list leaves out further states, from −0.2 up.", "Without a U, the gap in r²SCAN of a compound with moments on an open d shell can be several times too narrow."]}}